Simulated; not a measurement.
{"formula": "NdRe4Si2", "space_group": "Pnnm", "property": "electric field gradients and quadrupole couplings", "method": {"name": "r²SCAN", "program": "our DFT code", "known_error": "In our tests on 74 crystals, 83 quadrupole couplings of various elements lay typically 10% from the measured ones, and within 25% four times in five, though small ones can be far off."}, "notes": ["The gradients are for atoms at rest. Vzz is the tensor's principal value of largest size. A coupling is the size of eQVzz/h, for the isotope's tabulated quadrupole moment Q (Stone, IAEA, INDC(NDS)-0833, 2021). A site's number counts its element's sites in the structure's order. The gradients are calculated with harder PAW data than usual, which can change the gradients at elements other than Re by about a tenth.", "Spin–orbit coupling is left out, which can move the gradients at and beside Re. In our tests it moved some heavy elements' by next to nothing, and Bi's in Bi₂Se₃ by over half.", "In our tests on five metals of lanthanides with 4f in the core, each relaxed in both codes, our DFT code's and VASP's gradients at atoms other than the lanthanide and Pt differed by up to a quarter, and small ones and their asymmetries by more.", "Any hyperfine field from the 4f moments of Nd is left out.", "The remaining notes are on the crystal's structure and ground state.", "Nd is calculated as trivalent, with its 4f electrons held in the core, so their moment and levels are left out. Its PAW file is pslibrary's, regenerated with an added f projector that was set by agreement with VASP.", "The ground state's values with spin–orbit coupling are our DFT code's without it, plus the changes that VASP finds in r²SCAN, since our DFT code can't add it with our PAW files that hold 4f electrons in the core."], "caution": "Some of these results are doubtful; see the notes after them.", "structure": {"cell": {"a": 7.265, "b": 15.501, "c": 4.168}, "sites": [["Nd", "4g", 0.0816, 0.1179, 0], ["Re", "4g", 0.0637, 0.581, 0], ["Re", "4g", 0.2315, 0.3198, 0], ["Re", "4g", 0.3645, 0.9474, 0], ["Re", "4g", 0.4942, 0.207, 0], ["Si", "4g", 0.2026, 0.7261, 0], ["Si", "4g", 0.325, 0.4746, 0]], "relaxed_in": "r²SCAN", "starting_structure": "a calculated one from the Materials Project"}, "values": {"sites": {"Nd": {"Vzz_1e21_V_per_m2": null}, "Re1": {"Vzz_1e21_V_per_m2": -9.61, "asymmetry": 0.5, "Vzz_axis": "along its bonds to Re and Si", "isotope": "187Re", "quadrupole_coupling_size_MHz": 451, "highest_NQR_line_MHz": 129}, "Re2": {"Vzz_1e21_V_per_m2": 17.9, "asymmetry": 0.68, "Vzz_axis": "at 33° to its shortest bond (to Si)", "isotope": "187Re", "quadrupole_coupling_size_MHz": 838, "highest_NQR_line_MHz": 234}, "Re3": {"Vzz_1e21_V_per_m2": -9.04, "asymmetry": 0.75, "Vzz_axis": "along c", "isotope": "187Re", "quadrupole_coupling_size_MHz": 424, "highest_NQR_line_MHz": 117}, "Re4": {"Vzz_1e21_V_per_m2": -9.68, "asymmetry": 0.92, "Vzz_axis": "towards a neighbouring Re", "isotope": "187Re", "quadrupole_coupling_size_MHz": 454, "highest_NQR_line_MHz": 122}, "Si1": {"Vzz_1e21_V_per_m2": 2.92, "asymmetry": 0.43}, "Si2": {"Vzz_1e21_V_per_m2": 2.8, "asymmetry": 0.03}}}, "ground_state": {"method": "r²SCAN", "program": "our DFT code", "energy_above_hull_meV_per_atom": 0, "magnetic_order_without_4f_moments": "none"}, "notes_on_the_results": {"notes": ["In 10²¹ V/m², Vzz comes out as −4.64 (asymmetry 0.71) at Nd. That isn't given as a value, since the 4f electrons are frozen as a round shell, which leaves out their own gradient.", "By Löwdin's projections, Re1's d orbitals hold 6.04 electrons, and dxy + dx²−y² − (dxz + dyz)/2 − dz² is −0.03, with z along the axis of Vzz; Re2's d orbitals hold 6.06 electrons, and dxy + dx²−y² − (dxz + dyz)/2 − dz² is −0.08, with z along the axis of Vzz; Re4's d orbitals hold 6.04 electrons, and dxy + dx²−y² − (dxz + dyz)/2 − dz² is +0.18, with z along the axis of Vzz. These counts move charge from anions to cations, so they compare only between sites with like neighbours, and to about 0.03 electron. A positive imbalance makes Vzz more positive, but uneven p orbitals, which aren't counted, often outweigh it.", "At Si1 and Si2, a coarser mesh of k-points may change the gradient by up to a quarter, or by 0.04 × 10²¹ V/m² where it is small.", "Where the asymmetry is near 1, Vzz's sign and axis say little."]}, "run_times": {"this_property": ["Our DFT code, r²SCAN single point with electric field gradients, 2 runs (28 atoms, 800 eV cutoff): 1.7 min (112 k-points) and 2.4 min (216 k-points) on 16 vCPUs (AMD EPYC).", "Our DFT code, r²SCAN single point (28 atoms, 216 k-points): 43 s on 16 vCPUs (AMD EPYC).", "Together these used 78 vCPU-minutes."]}}